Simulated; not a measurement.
{"formula": "Zr5Mo", "space_group": "P4/mmm", "property": "plasma frequency and Fermi velocity", "method": {"name": "r²SCAN", "program": "The DFT code and BoltzTraP2 26.3.1", "known_error": "In our tests on 28 metals, its plasma frequencies missed the measured ones by 13% in the median and were mostly too high, most of all in the magnets Fe and FeSn, at 1.7 and 2.6 times the measured."}, "notes": ["BoltzTraP2 interpolated the bands from 385 irreducible k-points. The sums over the Fermi surface are at 300 K, without spin–orbit coupling. The plasma frequency is Drude's, unscreened. All electrons are taken to have one mean free path λ, which isn't calculated. Correlations that make electrons heavier are left out."], "structure": {"cell": {"a": 3.35, "c": 11.647}, "sites": [["Zr", "1a", 0, 0, 0], ["Zr", "2g", 0, 0, 0.3637], ["Zr", "2h", 0.5, 0.5, 0.1811], ["Mo", "1d", 0.5, 0.5, 0.5]], "relaxed_in": "r²SCAN", "starting_structure": "a calculated one from the Alexandria database"}, "values": {"plasma_frequency_eV": 4.89, "rms_fermi_velocity_1e5_m_per_s": 3.64, "resistivity_times_mean_free_path_1e-16_ohm_m2": 8.01, "lowest_plasma_frequency_eV": 3.41, "highest_plasma_frequency_eV": 5.49, "resistivity_times_mean_free_path_along_best_axis_1e-16_ohm_m2": 6.34, "resistivity_times_mean_free_path_along_worst_axis_1e-16_ohm_m2": 17.0}, "ground_state": {"method": "r²SCAN", "program": "dft", "energy_above_hull_meV_per_atom": 96, "magnetic_order": "none"}, "notes_on_the_results": {"notes": ["The plasma frequency is 5.49 eV in the ab plane and 3.41 along c, with a root mean square of 4.89. On their own k-mesh, these sums have 1.51 states per eV and atom at the Fermi level.", "The resistivity times λ is 6.34 × 10⁻¹⁶ Ω m² in the ab plane and 17.0 along c, with a harmonic mean of 8.01.", "The remaining notes are on the crystal's structure and ground state.", "Another structure of this formula, one from Alexandria in space group C2/m, lies 37 meV per atom below the crystal."]}, "run_times": {"this_property": ["r²SCAN single point with band energies, 2 runs (6 atoms, 324 k-points): 14 s (bands at 72 k-points) and 20 s (bands at 164 k-points) on 4 vCPUs (Intel Xeon).", "r²SCAN single point with band energies, 3 runs (6 atoms, 324 k-points): from 10 s (bands at 385 k-points) to 12 s (bands at 320 k-points) on 16 vCPUs (Intel Xeon), summing to 33 s.", "BoltzTraP2, band interpolation and Boltzmann transport, 3 runs (6 atoms, 9 bands): from 4 s (72 irreducible k-points) to 5 s (385 irreducible k-points) on 4 vCPUs (Intel Xeon), summing to 13 s.", "Together these used 12 vCPU-minutes."]}}